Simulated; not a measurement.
{"subject": "Diffusion of one Bi adatom at an A step (with a square microfacet) of Ag(111)", "series": ["Adatoms at an A step (with a square microfacet) of Ag(111), in which the adatom changes", "Bi adatoms at an A step (with a square microfacet) of metals' close-packed faces, in which the substrate's metal changes"], "substrate": "The cell has Ag₈₀ and one adatom, in 11.53 × 11.89 Å at 90°, and is 24.9 Å high. It was cut from the fcc crystal (a = 4.077 Å in r²SCAN+rVV10), with close-packed rows along x, and its lowest 40 atoms are held. The slab is the vicinal (3 2 2) face, whose straight steps have no kinks and lie only four or five rows apart. The clean slab was relaxed in each semilocal method, also from one random shake, which found nothing lower by over 0.02 eV. No other reconstruction was tried, whatever the real face does.", "method": {"r²SCAN+rVV10": "Plane-wave PAW in the DFT code, with a cutoff of 450 eV (the middle of a smooth one), 3 × 3 k-points centred on Γ, Gaussian smearing of 0.15 eV extrapolated to zero, and a dipole correction. Spin is collinear, with a free moment. Each site and saddle is converged to 0.03 eV/Å on DFT's own forces, and each saddle's DFT curvature along its path is negative or nearly zero, unless a doubt says otherwise. Forces had an SCF tolerance of 1e-6 eV an atom, which is looser than the default. Each energy had the default, and the program's search for lower electronic states.", "PBEsol": "Converged in the same way at its own lattice constant (-0.6%), with a cutoff of 420 eV. Its points began at r²SCAN+rVV10's, and it had no search of its own for other sites or paths.", "RPBE": "Converged in the same way at its own lattice constant (+3.3%), with a cutoff of 420 eV. Its points began at r²SCAN+rVV10's, and it had no search of its own for other sites or paths.", "search": "The learned potential PET-MAD-S v1.6.0, corrected to this case's 27 r²SCAN+rVV10 points, proposed the structures. From 20 unlike places it found 3 sites and traced 3 paths between sites, and 2 exchanges with one surface atom, of which DFT followed the lowest if it came within about 0.6 eV of the hops. Every energy here is DFT's, but which sites a saddle joins, and the stability of each point in other directions, rest on that corrected potential.", "left_out": "The energies have no zero-point or thermal part, and no spin–orbit coupling. The cell is neutral, and the surface has no defects but those named."}, "known_errors": ["Against 5 measured barriers along steps, r²SCAN+rVV10's median error is 35% (0.27 eV), and against 10 measured Ehrlich–Schwoebel barriers it is 0.15 eV (120% of their mean size), with 0.68 eV the worst. PBEsol's are 39% and 136%, and RPBE's 30% and 98%. Always guessing the median measured value would err by 18% and 0.05 eV (44%), so both miss our marks. It was noticed afterwards that one measured descent probably counts from a trap at the step's brink. Counted so, r²SCAN+rVV10's median error falls to 0.10 eV (85%), which still misses. Real steps have kinks, at which descent can be easier. On flat faces, mostly of metals, r²SCAN+rVV10's barriers have a median error of 26% against 87 measurements, which misses our mark of 20%.", "Against 26 measured adsorption energies of metal atoms, nearly all on metals, r²SCAN+rVV10's median error is 26% (0.53 eV; always guessing the measured median gives 15%), and it binds too strongly in 21. That misses our mark of 10%.", "A harder search from other starts, begun on another potential, was made for 7 random cases of this sort (1 slower one had not ended, and may do worse). It changed none of 27 barriers by over 0.03 eV, and 1 more had a value in only one of the searches. Rearranged structures are only met by chance, and it met one over 0.1 eV below the usual search's lowest in none of those cases.", "In 4 random cases at steps, one more layer with a finer k-mesh and more vacuum changed barriers by a mean of 0.02 eV (4% of their mean size) and at most 0.05 eV, and adsorption energies by a mean of 0.01 eV (1% or less of their mean size) and at most 0.01 eV. It changed one case's Ehrlich–Schwoebel barriers by more, from +0.09 to -0.06 eV by a hop, and from -0.07 to -0.16 by exchange. Wider terraces weren't tried. "], "meanings": "An adsorption energy is from the clean slab and the free atom, and is negative where the atom binds. The terrace's hop runs along the step, between the first and second rows behind the edge's own. A barrier for descending counts from the lowest site at the brink, or from the terrace's if the brink has none. An Ehrlich–Schwoebel barrier is the descent's saddle less that of the terrace's hop. In an exchange the adatom takes the place of an atom of the edge, and pushes it out to the step's foot. Exchange on the terrace and along the foot isn't covered, though on some (100) faces it is the terrace's easier move.", "energies_eV": {"barrier for hopping on the terrace": {"r²SCAN+rVV10": 0.07, "PBEsol": 0.07, "RPBE": 0.054}, "barrier for hopping along the step's foot": {"r²SCAN+rVV10": 0.328, "PBEsol": 0.354, "RPBE": 0.305}, "barrier for descending by a hop": {"r²SCAN+rVV10": 0.621, "PBEsol": 0.638, "RPBE": 0.563}, "Ehrlich–Schwoebel barrier, by a hop": {"r²SCAN+rVV10": 0.486, "PBEsol": 0.5, "RPBE": 0.417}, "barrier for descending by exchange": {"r²SCAN+rVV10": 0.096, "PBEsol": 0.117, "RPBE": 0.069}, "Ehrlich–Schwoebel barrier, by exchange": {"r²SCAN+rVV10": -0.039, "PBEsol": -0.021, "RPBE": -0.077}, "energy at the step's foot, from the terrace": {"r²SCAN+rVV10": -0.835, "PBEsol": -0.844, "RPBE": -0.644}, "adsorption energy at the step's foot": {"r²SCAN+rVV10": -3.335, "PBEsol": -3.676, "RPBE": -2.558}}, "agreement_between_methods": ["The barrier for hopping along the step's foot spans 0.049 eV among these 3 methods, or 15% of their mean size.", "The adsorption energy at the step's foot spans 1.118 eV among these 3 methods, or 35% of their mean size.", "Of descent by a hop and descent by exchange, descent by exchange is lower in r²SCAN+rVV10, PBEsol and RPBE.", "They agree on the sign of each energy that more than one of them gives."], "rates_per_second": {"about": "At 25, 100, 250 and 400 °C, for crossing one copy of that saddle from the site that its barrier counts from, by transition-state theory with no tunnelling or recrossing. Every method takes r²SCAN+rVV10's prefactors, which treat the adatom alone, on a held slab, as a quantum harmonic oscillator. The prefactors haven't been checked against measurements, and an error of 0.1 eV in a barrier changes a rate 49-fold at 25 °C and 5.6-fold at 400 °C.", "hopping on the terrace": {"prefactor": "1.3e12, 1.3e12, 1.3e12, 1.3e12 (from vibrations of 1.4, 1.5 and 3.1 THz at the site, and 1.6 and 3.1 THz across the saddle)", "note": "The barrier is under 3 kT from 25 °C in r²SCAN+rVV10, PBEsol and RPBE. The motion is then no longer by separate hops, and the rate is only a scale.", "r²SCAN+rVV10": "8.7e10, 1.5e11, 2.8e11, 4.0e11", "PBEsol": "8.7e10, 1.5e11, 2.8e11, 4.0e11", "RPBE": "1.6e11, 2.5e11, 4.0e11, 5.2e11", "fastest_over_slowest": "1.9, 1.6, 1.4, 1.3"}, "hopping along the step's foot": {"prefactor": "1.7e12, 1.7e12, 1.7e12, 1.7e12 (from vibrations of 1.6, 2.1 and 2.6 THz at the site, and 1.8 and 2.8 THz across the saddle)", "r²SCAN+rVV10": "4.8e6, 6.2e7, 1.2e9, 5.8e9", "PBEsol": "1.7e6, 2.8e7, 6.5e8, 3.7e9", "RPBE": "1.2e7, 1.3e8, 1.9e9, 8.7e9", "fastest_over_slowest": "6.7, 4.6, 3, 2.3"}, "descending by a hop": {"prefactor": "1.1e12, 1.1e12, 1.1e12, 1.1e12 (from vibrations of 1.0, 2.0 and 3.0 THz at the site, and 2.1 and 2.9 THz across the saddle)", "r²SCAN+rVV10": "3.4e1, 4.3e3, 1.1e6, 2.4e7", "PBEsol": "1.7e1, 2.5e3, 7.5e5, 1.8e7", "RPBE": "3.2e2, 2.6e4, 4.0e6, 6.4e7", "fastest_over_slowest": "19, 10, 5.3, 3.6"}, "descending by exchange": {"prefactor": "1.3e12, 1.3e12, 1.3e12, 1.3e12 (assumed to be that for hopping on the terrace, so these rates may be tenfold off or more)", "note": "The barrier is under 3 kT from 25 °C in RPBE, and from 100 °C in r²SCAN+rVV10, and from 250 °C in PBEsol. The motion is then no longer by separate hops, and the rate is only a scale.", "r²SCAN+rVV10": "3.2e10, 6.7e10, 1.6e11, 2.5e11", "PBEsol": "1.4e10, 3.5e10, 9.9e10, 1.8e11", "RPBE": "9.1e10, 1.6e11, 2.9e11, 4.0e11", "fastest_over_slowest": "6.5, 4.4, 2.9, 2.3"}}, "sites_and_saddles_in_r²SCAN+rVV10": {"terrace site": {"nearest_neighbours_A": "1 Ag at 2.77, 2 Ag at 2.78", "distance_beyond_the_edge's_row_A": -4.03, "height_over_the_edge's_row_A": 2.22, "most_displaced_atom_of_the_slab": "Ag, by 0.15 Å", "adatom's_Bader_charge_e": 0.1, "adatom's_Hirshfeld_moment_muB": 0.0, "change_in_the_work_function_eV": 0.01, "atoms_around_the_adatom_A": "Bi 0.00 0.00 0.00; Ag 0.00 -2.13 -1.77; Ag -1.52 0.45 -2.28; Ag 1.52 0.45 -2.28; Ag -2.86 -1.99 -1.74; Ag 2.87 -1.99 -1.74; Ag 0.00 2.82 -2.69"}, "saddle on the terrace": {"energy_over_the_terrace_site_eV": 0.07, "nearest_neighbours_A": "1 Ag at 2.75, 1 Ag at 2.76, 1 Ag at 2.86", "distance_beyond_the_edge's_row_A": -3.37, "height_over_the_edge's_row_A": 2.26, "most_displaced_atom_of_the_slab": "Ag, by 0.15 Å", "adatom's_Bader_charge_e": 0.09, "adatom's_Hirshfeld_moment_muB": 0.0, "change_in_the_work_function_eV": 0.02, "adatom's_rough_share_of_the_motion_along_the_path": 0.72, "atoms_around_the_adatom_A": "Bi 0.00 0.00 0.00; Ag 1.27 -1.44 -1.97; Ag -0.31 1.16 -2.49; Ag -1.73 -1.32 -1.85; Ag 2.57 1.06 -2.36; Ag -0.27 -3.74 -1.52; Ag -3.17 1.09 -2.42"}, "site at the brink": {"energy_over_the_terrace_site_eV": -0.065, "nearest_neighbours_A": "1 Ag at 2.72, 1 Ag at 2.75, 1 Ag at 2.93, 1 Ag at 3.19", "distance_beyond_the_edge's_row_A": -1.11, "height_over_the_edge's_row_A": 2.08, "most_displaced_atom_of_the_slab": "Ag, by 0.48 Å", "adatom's_Bader_charge_e": 0.07, "adatom's_Hirshfeld_moment_muB": 0.0, "change_in_the_work_function_eV": 0.1, "atoms_around_the_adatom_A": "Bi 0.00 0.00 0.00; Ag 0.55 -1.95 -1.82; Ag -1.09 1.05 -2.29; Ag 1.83 0.87 -2.12; Ag -2.32 -1.40 -1.69; Ag 3.35 -1.51 -1.78"}, "saddle of the descent by a hop": {"energy_over_the_terrace_site_eV": 0.556, "nearest_neighbours_A": "2 Ag at 2.68", "distance_beyond_the_edge's_row_A": 1.08, "height_over_the_edge's_row_A": 1.88, "most_displaced_atom_of_the_slab": "Ag, by 0.15 Å", "adatom's_Bader_charge_e": 0.09, "adatom's_Hirshfeld_moment_muB": 0.59, "cell's_moment_muB": 0.5, "change_in_the_work_function_eV": 0.16, "adatom's_rough_share_of_the_motion_along_the_path": 0.94, "atoms_around_the_adatom_A": "Bi 0.00 0.00 0.00; Ag 1.58 0.64 -2.06; Ag -1.58 0.64 -2.06; Ag 0.00 3.03 -2.39; Ag 1.44 -1.54 -3.86; Ag -1.44 -1.54 -3.86"}, "saddle of the descent by exchange": {"energy_over_the_terrace_site_eV": 0.032, "nearest_neighbours_A": "1 Ag at 2.72, 1 Ag at 2.78, 1 Ag at 2.89, 1 Ag at 3.02", "distance_beyond_the_edge's_row_A": -0.71, "height_over_the_edge's_row_A": 1.74, "most_displaced_atom_of_the_slab": "Ag, by 1.30 Å, with its neighbours 1 Ag at 2.61, 1 Bi at 2.72, 1 Ag at 2.72, 1 Ag at 2.95, 1 Ag at 3.11 Å", "adatom's_Bader_charge_e": 0.07, "adatom's_Hirshfeld_moment_muB": 0.0, "change_in_the_work_function_eV": 0.07, "adatom's_rough_share_of_the_motion_along_the_path": 0.28, "atoms_around_the_adatom_A": "Bi 0.00 0.00 0.00; Ag 0.83 -2.18 -1.39; Ag -1.22 1.48 -2.02; Ag 1.69 1.37 -1.91; Ag -2.45 -1.00 -1.46; Ag 3.27 -0.97 -1.47; Ag -1.14 -0.81 -3.90"}, "site at the step's foot": {"energy_over_the_terrace_site_eV": -0.835, "nearest_neighbours_A": "4 Ag at 2.90, 1 Ag at 2.92", "distance_beyond_the_edge's_row_A": 2.56, "height_over_the_edge's_row_A": 0.11, "most_displaced_atom_of_the_slab": "Ag, by 0.09 Å", "adatom's_Bader_charge_e": 0.08, "adatom's_Hirshfeld_moment_muB": 0.0, "change_in_the_work_function_eV": 0.05, "atoms_around_the_adatom_A": "Bi 0.00 0.00 0.00; Ag -1.51 0.26 -2.46; Ag 1.51 0.26 -2.46; Ag -1.48 2.43 -0.56; Ag 1.48 2.44 -0.56; Ag 0.00 -2.19 -1.93; Ag 0.00 2.72 -2.99; Ag 2.89 -2.18 -1.96; Ag -2.89 -2.18 -1.96"}, "saddle along the step's foot": {"energy_over_the_terrace_site_eV": -0.507, "nearest_neighbours_A": "1 Ag at 2.77, 1 Ag at 2.90, 2 Ag at 2.94", "distance_beyond_the_edge's_row_A": 3.01, "height_over_the_edge's_row_A": 0.04, "most_displaced_atom_of_the_slab": "Ag, by 0.23 Å", "adatom's_Bader_charge_e": 0.07, "adatom's_Hirshfeld_moment_muB": 0.0, "change_in_the_work_function_eV": 0.04, "adatom's_rough_share_of_the_motion_along_the_path": 0.85, "atoms_around_the_adatom_A": "Bi 0.00 0.00 0.00; Ag 0.00 0.77 -2.66; Ag 0.00 2.83 -0.60; Ag -1.45 -1.70 -1.91; Ag 1.45 -1.70 -1.91; Ag -2.88 0.72 -2.41; Ag 2.88 0.72 -2.41; Ag -2.88 2.89 -0.60; Ag 2.88 2.89 -0.60"}}, "clean_surface": {"work_function_eV": {"r²SCAN+rVV10": 4.37, "PBEsol": 4.47, "RPBE": 4.13}}, "free_atom": {"moment_muB": {"r²SCAN+rVV10": 3.0, "PBEsol": 3.0, "RPBE": 3.0}}, "run_times": ["r²SCAN+rVV10 relaxation of a bulk metal in the DFT code (1 atoms): 8 s on 8 vCPUs (AMD EPYC).", "r²SCAN+rVV10 relaxation of a clean slab (80 atoms): 582 s on 16 vCPUs (AMD EPYC).", "search for sites and paths on the learned potential PET-MAD-S v1.6.0 (81 atoms): 287 s on 8 vCPUs (AMD EPYC).", "r²SCAN+rVV10 single points that steer the search in the DFT code, 4 runs (81 atoms): 15 to 19 s each on one H100.", "search for sites and paths on the learned potential PET-MAD-S v1.6.0, corrected to the DFT points so far, 3 runs (81 atoms): 225 to 387 s each on 8 vCPUs (AMD EPYC, Intel Xeon).", "r²SCAN+rVV10 points that settle a minimum, and its search for lower states, in the DFT code, 3 runs (81 atoms): 41 to 74 s each on one H100.", "r²SCAN+rVV10 points that settle a saddle, and its search for lower states, in the DFT code, 4 runs (81 atoms): 45 to 97 s each on one H100.", "r²SCAN+rVV10 single point of a clean slab, with the search for lower states, in the DFT code (80 atoms): 479 s on 16 vCPUs (AMD EPYC).", "r²SCAN+rVV10 states of a free atom in the DFT code (1 atoms): 44 s on 8 vCPUs (AMD EPYC).", "r²SCAN+rVV10 single points for the adatom's vibrations in the DFT code, 6 runs (81 atoms): 25 to 41 s each on one H100.", "PBEsol relaxation of a bulk metal in the DFT code (1 atoms): 8 s on 8 vCPUs (AMD EPYC).", "PBEsol relaxation of a clean slab, 2 runs (80 atoms): 45 to 281 s each on 16 vCPUs (AMD EPYC).", "PBEsol single point of a clean slab, with the search for lower states, in the DFT code (80 atoms): 314 s on 16 vCPUs (AMD EPYC).", "PBEsol states of a free atom in the DFT code (1 atoms): 13 s on 8 vCPUs (AMD EPYC).", "PBEsol points that settle a minimum, and its search for lower states, in the DFT code, 3 runs (81 atoms): 33 to 76 s each on one H100.", "PBEsol points that settle a saddle, and its search for lower states, in the DFT code, 4 runs (81 atoms): 46 to 72 s each on one H100.", "RPBE relaxation of a bulk metal in the DFT code (1 atoms): 8 s on 8 vCPUs (AMD EPYC).", "RPBE relaxation of a clean slab, 2 runs (80 atoms): 29 to 292 s each on 16 vCPUs (AMD EPYC).", "RPBE single point of a clean slab, with the search for lower states, in the DFT code (80 atoms): 360 s on 16 vCPUs (AMD EPYC).", "RPBE states of a free atom in the DFT code (1 atoms): 14 s on 8 vCPUs (AMD EPYC).", "RPBE points that settle a minimum, and its search for lower states, in the DFT code, 3 runs (81 atoms): 41 to 68 s each on one H100.", "RPBE points that settle a saddle, and its search for lower states, in the DFT code, 4 runs (81 atoms): 38 to 61 s each on one H100."]}